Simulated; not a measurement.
{"material": "amorphous SiO₂/largely crystalline HfO₂ with an oxide layer of 50% Ga and 50% Yb", "family": "dipole layers between amorphous silica and largely crystalline hafnia", "design": {"dopant": "Ga", "codopant": "Yb", "share": 50}, "added_cations_1e14_per_cm2": {"Ga": 3.63, "Yb": 3.63}, "method": "Learned potentials made this structure. NEP89 quenched the two films, and PET-MAD relaxed them, and then, with every mass set to 25 u, melted the middle of the stack at 5000 K, held it at 3200 K for 4.5 ps, cooled it to 1400 K in 9 ps and then to 100 K, and relaxed it. r²SCAN in VASP at 420 eV (PAW, Γ point, dipole correction) then relaxed it for up to 12 steps, towards 0.12 eV/Å. Atoms tagged 0 stayed where the potentials put them, and those tagged 2 moved as one body. A threshold shift is the vacuum step of a blank, which is the same stack with a layer of HfO₂, less this stack's. The learned potential is poor for open 4f shells, so it melted Lu in place of Yb, and only the DFT relaxation tells the two apart. There Yb is trivalent, with its 4f electrons held in the core, so their levels are left out of the gap. Our DFT code has no PAW file of Eu, Gd or Yb with 4f in the core, so VASP calculated these cells. The undoped ones are our DFT code's.", "check_against_measurements": "This method missed its check: for six elements, differences between mean shifts were 0.32 V off, where 0.25 was allowed and predicting no change gives 0.44. That supports a large change's direction, and not its size. The other quantities are unchecked. No measured shift was compared for Ga. No measured shift was compared for Yb.", "limits": "There is no silicon channel, gate metal or fixed charge, and the layer was put at the interface by hand. The potentials have no explicit long-range electrostatics. PET-MAD's energies favour large dipoles more than r²SCAN's do, so it probably exaggerates differences between layers. The slab's free faces can set its gap. The melt's height is fixed by an assumed volume for each oxide, which the added thickness mostly repeats.", "note": "This is one small glass. Its step scatters from glass to glass by 0.6 to 1.2 V, depending on the layer, so only the mean of many is a prediction. A state's shares are of its weight inside VASP's PAW spheres, and another division would give other shares.", "zero_of_the_shifts": "The blank only adds HfO₂ to HfO₂, which should shift nothing, yet its vacuum step lies 0.26 ± 0.05 V from that of the stack with no layer, for an unknown cause. So the zero of these shifts is unsure by about that much, and those from the blank were mostly more negative than the measured ones.", "threshold_shift_of_all_cells_V": {"mean": 0.029, "standard_error": 0.077, "cells": 128, "mean_from_the_stack_with_no_layer": 0.294}, "r2SCAN": {"vacuum_step_hafnia_less_silica_eV": -1.094, "slab_gap_eV": 4.192, "highest_filled_state_shares": {"O": 0.9, "Si": 0.0, "Hf": 0.07, "Yb": 0.03, "Ga": 0.0}, "lowest_empty_state_shares": {"O": 0.2, "Si": 0.0, "Hf": 0.72, "Yb": 0.02, "Ga": 0.06}, "threshold_shift_V": -0.302, "largest_force_left_eV_per_angstrom": 0.321, "dopants": {"Ga": {"effective_coordination_number": 4.01, "oxygen_bond_angstrom": 1.869, "share_of_its_oxygens_on_Si": 0.31, "share_of_its_oxygens_on_Hf": 0.75}, "Yb": {"effective_coordination_number": 5.43, "oxygen_bond_angstrom": 2.225, "share_of_its_oxygens_on_Si": 0.29, "share_of_its_oxygens_on_Hf": 0.82}}, "Si_O_Si_bridges": 42, "oxygens_on_one_Si": 12, "O_O_bonds": 0}, "structure_from_the_learned_potentials": {"cell_angstrom": [10.5, 10.5, 29.0], "elements": "O O Si O Si O O O O O Si Si O O O O O O O Si O O Si O O O O O Si O O O O Si O Si O Si O O Si O O O Si O O O Si O Si Si Si Si Si O O O O O O O O O Si Si Si Si O Si O Si O O O Hf O O O O O O O Hf Hf O O O O O Hf Hf O O O O O O Hf Hf O O Hf O Hf O O Hf Hf O Hf Hf O O Hf O Hf O O Hf O O O O O O Hf O Hf O O Hf O O O Hf O Hf Hf O O Hf Hf O O Yb Yb O O O Yb Yb Ga O O Ga Ga Ga O O O O O O", "tags": "11101100100001111100010011001010101110101001101101000000001100000111111121221212111222211121221111211111122112211222122221212222112211121122211211111111111111111111", "positions_angstrom": [[1.56, 4.398, 12.339], [10.082, 4.519, 9.401], [1.188, 0.704, 9.224], [2.556, 7.418, 8.728], [1.572, 10.205, 13.368], [6.85, 2.905, 13.056], [2.048, 0.667, 7.901], [3.734, 3.728, 5.967], [1.382, 9.69, 9.754], [0.396, 8.59, 7.683], [4.088, 7.032, 8.378], [5.14, 9.681, 6.848], [4.251, 5.845, 7.29], [0.561, 9.321, 12.425], [3.94, 8.045, 11.375], [9.517, 2.716, 13.34], [0.338, 7.58, 10.317], [0.005, 6.754, 12.85], [7.866, 5.01, 7.578], [4.957, 4.532, 6.652], [5.914, 10.472, 8.05], [8.13, 0.011, 9.453], [1.022, 4.642, 8.541], [4.654, 8.32, 7.588], [4.164, 0.547, 11.262], [6.597, 8.713, 10.213], [7.579, 8.41, 7.879], [7.849, 2.363, 8.318], [8.224, 2.226, 12.462], [9.134, 9.117, 5.806], [8.137, 0.677, 12.964], [1.551, 3.405, 7.629], [7.349, 4.316, 9.902], [1.189, 8.236, 9.031], [8.571, 8.346, 11.956], [10.363, 7.972, 11.856], [6.305, 6.764, 11.805], [7.139, 3.821, 8.398], [3.881, 5.498, 11.722], [9.204, 5.132, 5.435], [2.741, 4.454, 11.256], [6.347, 9.361, 5.773], [3.873, 10.435, 6.175], [2.153, 4.807, 9.733], [7.452, 7.54, 10.96], [7.524, 7.031, 5.692], [1.879, 1.708, 10.237], [10.217, 1.302, 8.956], [2.306, 0.413, 6.317], [3.549, 3.061, 11.446], [7.704, 5.474, 6.03], [7.001, 9.549, 8.873], [0.225, 5.644, 5.823], [2.143, 3.384, 6.087], [7.676, 8.526, 6.253], [5.615, 3.677, 7.868], [6.231, 4.824, 5.623], [2.024, 1.841, 5.584], [4.983, 6.514, 9.589], [8.524, 2.169, 10.876], [0.423, 7.21, 5.367], [0.58, 5.734, 7.417], [1.295, 9.807, 5.652], [1.266, 4.502, 5.258], [0.193, 8.676, 6.092], [4.773, 6.707, 11.189], [8.771, 5.037, 10.255], [8.69, 1.51, 9.41], [8.393, 6.627, 10.044], [2.943, 1.574, 11.441], [3.025, 9.452, 13.588], [6.357, 3.0, 14.638], [9.232, 6.859, 21.907], [7.682, 2.686, 15.579], [7.482, 9.611, 23.681], [5.735, 8.322, 23.301], [7.624, 5.612, 20.061], [2.237, 4.339, 21.717], [5.195, 1.951, 15.06], [3.986, 1.929, 23.74], [7.539, 3.098, 19.196], [2.483, 2.545, 16.297], [8.556, 9.52, 14.873], [9.239, 3.08, 23.305], [0.484, 0.495, 22.206], [5.74, 4.33, 21.72], [0.488, 1.929, 23.734], [8.479, 8.166, 18.526], [0.609, 3.285, 19.038], [7.568, 0.201, 20.028], [9.233, 8.323, 23.299], [9.567, 9.624, 19.38], [3.98, 9.613, 23.675], [7.484, 7.171, 23.728], [3.343, 10.405, 16.191], [4.15, 7.242, 15.591], [6.144, 5.528, 17.925], [8.525, 0.225, 17.555], [7.484, 5.74, 22.201], [10.35, 4.751, 13.172], [6.025, 9.492, 16.271], [0.429, 5.669, 20.064], [5.665, 9.92, 19.621], [0.591, 9.88, 17.881], [2.282, 6.247, 19.275], [3.981, 7.173, 23.727], [3.984, 4.368, 23.673], [7.81, 8.878, 16.602], [2.049, 9.61, 19.459], [0.48, 9.614, 23.672], [3.983, 5.742, 22.201], [9.369, 4.364, 19.564], [3.969, 2.918, 19.992], [7.488, 1.927, 23.742], [3.985, 0.495, 22.213], [0.486, 4.37, 23.668], [5.491, 4.123, 19.458], [5.738, 9.581, 21.722], [2.235, 6.861, 21.903], [5.739, 3.077, 23.308], [2.237, 1.609, 21.919], [0.613, 0.666, 20.159], [5.734, 6.855, 21.911], [10.426, 2.021, 16.474], [2.232, 9.585, 21.717], [9.237, 4.334, 21.718], [2.237, 3.081, 23.303], [5.737, 1.606, 21.926], [4.458, 9.05, 15.194], [2.908, 8.007, 18.761], [9.235, 1.609, 21.921], [7.486, 0.492, 22.214], [3.86, 0.017, 20.18], [0.495, 8.452, 19.991], [5.696, 0.919, 18.198], [2.233, 8.325, 23.296], [9.371, 4.862, 17.701], [4.28, 1.741, 16.82], [0.483, 5.744, 22.195], [7.489, 4.367, 23.676], [9.228, 9.584, 21.72], [1.421, 0.714, 16.597], [2.12, 2.303, 19.86], [0.485, 7.174, 23.723], [5.856, 8.166, 18.957], [8.059, 4.98, 16.072], [9.168, 1.204, 15.026], [10.082, 4.791, 15.138], [8.929, 4.789, 11.821], [4.051, 5.61, 20.017], [4.554, 5.414, 16.496], [0.782, 3.977, 16.814], [7.109, 6.864, 18.786], [7.658, 6.998, 16.183], [0.779, 0.057, 14.737], [7.607, 9.488, 13.308], [4.36, 9.549, 12.191], [7.48, 1.434, 18.464], [5.98, 4.528, 15.08], [2.536, 1.052, 18.372], [5.766, 9.287, 13.408], [1.996, 1.12, 12.696], [4.806, 3.486, 17.627], [2.405, 5.348, 17.541]]}, "structure_after_r2SCAN": {"cell_angstrom": [10.5, 10.5, 29.0], "elements": "O O Si O Si O O O O O Si Si O O O O O O O Si O O Si O O O O O Si O O O O Si O Si O Si O O Si O O O Si O O O Si O Si Si Si Si Si O O O O O O O O O Si Si Si Si O Si O Si O O O Hf O O O O O O O Hf Hf O O O O O Hf Hf O O O O O O Hf Hf O O Hf O Hf O O Hf Hf O Hf Hf O O Hf O Hf O O Hf O O O O O O Hf O Hf O O Hf O O O Hf O Hf Hf O O Hf Hf O O Yb Yb O O O Yb Yb Ga O O Ga Ga Ga O O O O O O", "tags": "11101100100001111100010011001010101110101001101101000000001100000111111121221212111222211121221111211111122112211222122221212222112211121122211211111111111111111111", "positions_angstrom": [[1.681, 4.349, 12.256], [10.106, 4.498, 9.405], [1.199, 0.711, 9.229], [2.556, 7.418, 8.728], [1.801, 10.182, 13.355], [7.142, 2.913, 13.088], [2.048, 0.667, 7.901], [3.734, 3.728, 5.967], [1.374, 9.694, 9.75], [0.396, 8.59, 7.683], [4.088, 7.032, 8.378], [5.14, 9.681, 6.848], [4.251, 5.845, 7.29], [0.732, 9.293, 12.469], [4.056, 8.07, 11.341], [9.806, 2.71, 13.304], [0.385, 7.576, 10.332], [0.141, 6.733, 12.857], [7.866, 5.01, 7.578], [4.957, 4.532, 6.652], [5.914, 10.472, 8.05], [8.144, 0.017, 9.42], [1.022, 4.642, 8.541], [4.654, 8.32, 7.588], [4.276, 0.542, 11.105], [6.672, 8.72, 10.24], [7.579, 8.41, 7.879], [7.849, 2.363, 8.318], [8.486, 2.206, 12.485], [9.134, 9.117, 5.806], [8.437, 0.67, 13.042], [1.551, 3.405, 7.629], [7.386, 4.306, 9.909], [1.189, 8.236, 9.031], [8.694, 8.327, 11.966], [10.482, 7.969, 11.887], [6.388, 6.747, 11.794], [7.139, 3.821, 8.398], [3.944, 5.516, 11.684], [9.204, 5.132, 5.435], [2.848, 4.449, 11.168], [6.347, 9.361, 5.773], [3.873, 10.435, 6.175], [2.201, 4.833, 9.682], [7.543, 7.546, 10.976], [7.524, 7.031, 5.692], [1.907, 1.709, 10.234], [10.238, 1.307, 8.919], [2.306, 0.413, 6.317], [3.672, 3.062, 11.304], [7.704, 5.474, 6.03], [7.001, 9.549, 8.873], [0.225, 5.644, 5.823], [2.143, 3.384, 6.087], [7.676, 8.526, 6.253], [5.615, 3.677, 7.868], [6.231, 4.824, 5.623], [2.024, 1.841, 5.584], [5.034, 6.523, 9.558], [8.633, 2.142, 10.877], [0.423, 7.21, 5.367], [0.58, 5.734, 7.417], [1.295, 9.807, 5.652], [1.266, 4.502, 5.258], [0.193, 8.676, 6.092], [4.859, 6.714, 11.163], [8.806, 5.026, 10.277], [8.717, 1.511, 9.395], [8.445, 6.617, 10.04], [3.065, 1.574, 11.353], [3.26, 9.444, 13.553], [6.724, 3.013, 14.676], [9.868, 6.742, 21.809], [8.067, 2.658, 15.588], [8.118, 9.495, 23.582], [6.371, 8.206, 23.203], [8.279, 5.586, 19.971], [2.873, 4.222, 21.619], [5.56, 1.978, 15.087], [4.622, 1.812, 23.641], [8.12, 3.057, 19.109], [2.943, 2.58, 16.325], [8.854, 9.408, 14.873], [9.875, 2.964, 23.207], [1.12, 0.378, 22.108], [6.376, 4.214, 21.622], [1.124, 1.812, 23.636], [9.25, 8.09, 18.455], [1.147, 3.198, 18.956], [8.184, 0.134, 19.929], [9.869, 8.207, 23.201], [10.309, 9.459, 19.296], [4.616, 9.496, 23.577], [8.12, 7.055, 23.629], [3.747, 10.445, 16.119], [4.562, 7.248, 15.566], [6.619, 5.481, 17.955], [9.005, 0.186, 17.356], [8.12, 5.623, 22.102], [10.524, 4.723, 13.128], [6.406, 9.519, 16.023], [1.044, 5.565, 20.014], [6.304, 9.849, 19.528], [1.206, 9.885, 17.828], [2.82, 6.396, 19.28], [4.617, 7.057, 23.628], [4.62, 4.252, 23.574], [8.111, 8.867, 16.659], [2.773, 9.62, 19.334], [1.116, 9.498, 23.573], [4.619, 5.626, 22.102], [9.957, 4.308, 19.505], [4.558, 2.844, 19.95], [8.124, 1.81, 23.644], [4.621, 0.378, 22.115], [1.122, 4.253, 23.57], [6.024, 4.083, 19.403], [6.374, 9.465, 21.624], [2.871, 6.745, 21.805], [6.375, 2.961, 23.209], [2.873, 1.493, 21.82], [1.264, 0.549, 20.097], [6.37, 6.739, 21.812], [10.868, 2.074, 16.402], [2.868, 9.468, 21.619], [9.872, 4.218, 21.619], [2.873, 2.964, 23.205], [6.373, 1.489, 21.827], [4.77, 9.062, 15.098], [3.76, 8.056, 18.749], [9.871, 1.493, 21.823], [8.122, 0.376, 22.116], [4.516, -0.014, 20.097], [1.311, 8.257, 19.78], [6.256, 0.861, 18.153], [2.869, 8.209, 23.198], [9.921, 4.892, 17.671], [4.745, 1.718, 16.872], [1.119, 5.628, 22.097], [8.125, 4.251, 23.577], [9.864, 9.468, 21.622], [1.881, 0.787, 16.556], [2.7, 2.309, 19.828], [1.121, 7.057, 23.624], [6.762, 8.32, 18.474], [8.512, 4.875, 16.108], [9.543, 1.122, 15.076], [10.45, 4.782, 15.1], [9.027, 4.792, 11.838], [4.58, 5.557, 19.958], [4.997, 5.453, 16.536], [1.279, 4.017, 16.757], [7.857, 6.763, 18.551], [8.13, 6.914, 16.423], [1.095, 0.06, 14.765], [7.822, 9.499, 13.366], [4.553, 9.589, 12.103], [8.06, 1.387, 18.393], [6.422, 4.556, 15.122], [3.127, 1.065, 18.326], [5.98, 9.334, 13.299], [2.197, 1.094, 12.653], [5.278, 3.475, 17.593], [2.876, 5.436, 17.57]]}, "run_times": ["melt and quench of 2 cells with the learned potential PET-MAD, 64 runs (164 atoms): 2,583 to 5,877 s each on 4 vCPUs (AMD EPYC, Intel Xeon).", "r²SCAN relaxation in VASP, 128 runs (164 atoms): 961 to 6,635 s each on 16 vCPUs (AMD EPYC, Intel Xeon).", "HSE06 single point in VASP, 4 runs (164 atoms): 1,147 to 1,885 s each on 16 vCPUs (AMD EPYC, Intel Xeon)."]}